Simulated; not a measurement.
{"material": "amorphous SiO₂/largely crystalline HfO₂ with an oxide layer of 75% Nb and 25% Ge", "family": "dipole layers between amorphous silica and largely crystalline hafnia", "design": {"dopant": "Ge", "codopant": "Nb", "share": 75}, "added_cations_1e14_per_cm2": {"Ge": 1.81, "Nb": 5.44}, "method": "Learned potentials made this structure. NEP89 quenched the two films, and PET-MAD relaxed them, and then, with every mass set to 25 u, melted the middle of the stack at 5000 K, held it at 3200 K for 4.5 ps, cooled it to 1400 K in 9 ps and then to 100 K, and relaxed it. r²SCAN at 500 eV (PAW, Γ point, dipole correction) then relaxed it for up to 12 steps, towards 0.12 eV/Å. Atoms tagged 0 stayed where the potentials put them, and those tagged 2 moved as one body. The undoped stacks' and crystalline oxides' values were calculated beforehand in the DFT code, with the same PAW files. A threshold shift is the vacuum step of a blank, which is the same stack with a layer of HfO₂, less this stack's.", "check_against_measurements": "This method missed its check: for six elements, differences between mean shifts were 0.32 V off, where 0.25 was allowed and predicting no change gives 0.44. That supports a large change's direction, and not its size. The other quantities are unchecked. No measured shift was compared for Ge. No measured shift was compared for Nb.", "limits": "There is no silicon channel, gate metal or fixed charge, and the layer was put at the interface by hand. The potentials have no explicit long-range electrostatics. PET-MAD's energies favour large dipoles more than r²SCAN's do, so it probably exaggerates differences between layers. The slab's free faces can set its gap. The melt's height is fixed by an assumed volume for each oxide, which the added thickness mostly repeats.", "note": "This is one small glass. Its step scatters from glass to glass by 0.6 to 1.2 V, depending on the layer, so only the mean of many is a prediction. A state's shares are as the DFT code divides it among the atoms, and another division would give other shares.", "zero_of_the_shifts": "The blank only adds HfO₂ to HfO₂, which should shift nothing, yet its vacuum step lies 0.26 ± 0.05 V from that of the stack with no layer, for an unknown cause. So the zero of these shifts is unsure by about that much, and those from the blank were mostly more negative than the measured ones. This layer's mean shift is negative from the blank and positive from the stack with no layer, so the calculation doesn't show which way it moves a threshold.", "threshold_shift_of_all_cells_V": {"mean": -0.16, "standard_error": 0.061, "cells": 126, "mean_from_the_stack_with_no_layer": 0.1}, "r2SCAN": {"vacuum_step_hafnia_less_silica_eV": -1.158, "slab_gap_eV": 3.037, "highest_filled_state_shares": {"O": 0.96, "Si": 0.0, "Hf": 0.04, "Nb": 0.0, "Ge": 0.0}, "lowest_empty_state_shares": {"O": 0.3, "Si": 0.0, "Hf": 0.02, "Nb": 0.67, "Ge": 0.0}, "threshold_shift_V": -0.118, "largest_force_left_eV_per_angstrom": 0.072, "dopants": {"Ge": {"effective_coordination_number": 3.98, "oxygen_bond_angstrom": 1.754, "share_of_its_oxygens_on_Si": 0.5, "share_of_its_oxygens_on_Hf": 0.25}, "Nb": {"effective_coordination_number": 5.26, "oxygen_bond_angstrom": 1.968, "share_of_its_oxygens_on_Si": 0.19, "share_of_its_oxygens_on_Hf": 0.63}}, "Si_O_Si_bridges": 42, "oxygens_on_one_Si": 12, "O_O_bonds": 0}, "structure_from_the_learned_potentials": {"cell_angstrom": [10.5, 10.5, 30.0], "elements": "O O O O O O Si O Si Si Si O O O O O Si Si Si O O O O O O Si Si Si O O O Si O O O O Si O O O O Si O O O O Si Si O O Si Si O O Si O O O O O Si Si Si Si O O O Si O O O Si O O Hf O O Hf Hf Hf O O O Hf O O O O Hf O O O Hf O O Hf O O O O Hf O Hf O O Hf O O O O O O Hf Hf Hf O Hf Hf O O O Hf Hf O Hf O O O Hf O Hf O O O O O O O O Hf Hf O O Hf O O Nb O Nb O O O O O O O O O O Nb Nb O O O O O Nb Ge O Ge Nb", "tags": "010001100100101110101101100111011110100001101111011100001100000110101010222211121121122122122121222111221222211122111111122211121211212121222211111111111111111111111111111", "positions_angstrom": [[2.609, 7.785, 8.385], [8.29, 5.603, 11.798], [5.663, 5.964, 8.602], [4.306, 8.141, 6.437], [8.296, 1.01, 6.274], [6.511, 7.573, 11.876], [9.43, 9.828, 12.093], [8.242, 5.737, 7.597], [5.286, 4.387, 8.536], [10.21, 4.612, 14.763], [10.488, 8.053, 6.551], [6.395, 3.799, 7.527], [2.11, 4.326, 10.001], [2.153, 3.563, 5.817], [4.169, 8.343, 11.044], [1.444, 9.881, 9.283], [2.893, 7.474, 11.566], [8.825, 5.439, 6.111], [1.318, 8.268, 9.17], [3.838, 4.085, 7.874], [4.504, 1.322, 10.02], [1.226, 5.184, 15.05], [0.274, 1.742, 6.107], [4.882, 4.134, 10.108], [3.479, 10.245, 15.036], [6.728, 1.001, 6.604], [0.624, 3.317, 6.351], [7.422, 1.667, 12.833], [7.912, 7.068, 9.747], [9.905, 0.013, 10.732], [6.477, 1.127, 8.232], [5.585, 0.305, 9.355], [9.216, 0.249, 15.661], [1.592, 1.304, 14.439], [8.225, 2.949, 12.235], [6.797, 8.0, 7.621], [0.787, 3.525, 9.534], [1.538, 8.068, 6.033], [9.853, 0.628, 8.301], [2.889, 5.972, 6.362], [6.051, 10.086, 6.18], [8.506, 6.522, 16.681], [1.034, 1.944, 9.835], [4.785, 4.361, 5.457], [3.451, 3.208, 11.994], [3.364, 5.902, 11.605], [3.457, 4.43, 10.904], [0.338, 0.517, 9.554], [9.567, 6.902, 5.813], [10.02, 3.996, 10.491], [5.587, 8.883, 11.643], [7.965, 7.126, 11.349], [9.976, 4.324, 5.781], [4.895, 9.647, 8.502], [7.15, 6.618, 8.414], [6.222, 2.207, 5.62], [8.829, 7.985, 16.061], [0.204, 9.876, 13.096], [7.487, 4.775, 5.348], [0.604, 3.731, 7.905], [3.409, 4.463, 6.34], [5.507, 8.925, 7.183], [6.265, 3.812, 5.906], [9.179, 4.249, 11.881], [1.529, 7.616, 10.645], [0.049, 7.833, 8.203], [8.172, 0.265, 12.505], [2.859, 7.511, 6.802], [9.009, 8.268, 11.867], [9.984, 9.557, 6.202], [6.269, 9.953, 10.577], [9.77, 0.587, 6.694], [8.907, 3.596, 22.638], [1.914, 8.847, 22.645], [7.158, 10.26, 23.123], [3.658, 1.201, 24.652], [0.171, 10.052, 20.986], [3.417, 0.792, 19.079], [1.714, 8.68, 20.66], [5.409, 2.348, 24.226], [3.094, 0.454, 12.364], [5.431, 9.629, 13.053], [3.663, 8.892, 24.603], [5.501, 0.184, 14.693], [5.222, 0.278, 19.65], [1.911, 6.125, 22.835], [7.16, 6.451, 24.648], [10.405, 7.497, 20.468], [7.159, 5.01, 23.122], [1.91, 3.597, 22.641], [9.428, 1.931, 17.753], [5.413, 3.594, 22.639], [3.659, 10.26, 23.127], [7.16, 9.984, 21.043], [8.909, 8.844, 22.642], [6.86, 5.998, 19.235], [0.161, 6.451, 24.65], [5.408, 0.873, 22.838], [7.16, 1.202, 24.648], [5.82, 1.715, 12.451], [0.204, 0.648, 18.753], [0.576, 4.79, 20.752], [8.909, 2.348, 24.223], [3.661, 3.642, 24.597], [1.396, 2.043, 19.655], [1.912, 7.596, 24.228], [1.91, 0.874, 22.837], [0.159, 1.202, 24.65], [3.662, 6.449, 24.648], [3.643, 4.75, 20.958], [6.776, 1.359, 17.098], [3.709, 2.32, 20.47], [0.16, 10.261, 23.126], [3.66, 5.01, 23.122], [8.864, 8.866, 20.602], [6.575, 9.109, 18.509], [5.55, 3.363, 20.541], [2.11, 8.517, 17.39], [6.852, 4.912, 20.913], [2.105, 7.376, 19.201], [4.153, 2.066, 17.744], [5.41, 7.597, 24.224], [1.91, 2.347, 24.226], [0.159, 8.893, 24.601], [5.544, 8.837, 20.393], [3.612, 9.481, 20.958], [6.04, 9.21, 15.776], [8.91, 0.872, 22.835], [0.462, 6.105, 19.127], [5.408, 8.845, 22.639], [5.367, 8.1, 17.226], [7.0, 2.183, 20.136], [5.41, 6.122, 22.833], [5.195, 7.106, 19.218], [7.157, 8.893, 24.598], [4.6, 2.063, 15.296], [7.16, 3.644, 24.6], [3.888, 9.393, 17.796], [0.157, 3.644, 24.597], [0.16, 5.012, 23.123], [8.91, 7.597, 24.226], [8.911, 6.124, 22.836], [0.981, 6.559, 17.178], [7.075, 0.635, 18.936], [2.506, 8.207, 12.98], [8.904, 10.35, 19.215], [5.439, 3.305, 16.845], [7.428, 7.481, 20.469], [2.703, 1.68, 15.855], [2.136, 3.35, 16.375], [1.156, 8.996, 15.433], [10.15, 4.537, 13.144], [5.757, 4.194, 18.622], [2.03, 4.685, 18.611], [3.426, 7.05, 16.628], [1.835, 0.762, 17.259], [9.122, 5.546, 15.545], [9.772, 3.119, 15.274], [0.092, 9.243, 17.71], [2.167, 3.722, 20.358], [8.48, 2.008, 16.131], [7.169, 3.594, 16.194], [6.895, 6.527, 17.06], [1.865, 9.927, 19.153], [7.242, 1.521, 14.453], [4.302, 4.671, 16.321], [2.057, 9.962, 13.683], [9.998, 9.261, 16.05], [8.999, 6.115, 18.251], [4.206, 1.659, 11.711], [2.372, 5.294, 16.585]]}, "structure_after_r2SCAN": {"cell_angstrom": [10.5, 10.5, 30.0], "elements": "O O O O O O Si O Si Si Si O O O O O Si Si Si O O O O O O Si Si Si O O O Si O O O O Si O O O O Si O O O O Si Si O O Si Si O O Si O O O O O Si Si Si Si O O O Si O O O Si O O Hf O O Hf Hf Hf O O O Hf O O O O Hf O O O Hf O O Hf O O O O Hf O Hf O O Hf O O O O O O Hf Hf Hf O Hf Hf O O O Hf Hf O Hf O O O Hf O Hf O O O O O O O O Hf Hf O O Hf O O Nb O Nb O O O O O O O O O O Nb Nb O O O O O Nb Ge O Ge Nb", "tags": "010001100100101110101101100111011110100001101111011100001100000110101010222211121121122122122121222111221222211122111111122211121211212121222211111111111111111111111111111", "positions_angstrom": [[2.609, 7.785, 8.385], [8.355, 5.57, 11.812], [5.663, 5.964, 8.602], [4.306, 8.141, 6.437], [8.296, 1.01, 6.274], [6.556, 7.531, 11.875], [9.494, 9.783, 12.081], [8.242, 5.737, 7.597], [5.286, 4.387, 8.536], [10.322, 4.482, 14.754], [10.488, 8.053, 6.551], [6.395, 3.799, 7.527], [2.137, 4.289, 10.013], [2.153, 3.563, 5.817], [4.216, 8.309, 11.014], [1.461, 9.874, 9.254], [2.935, 7.45, 11.546], [8.825, 5.439, 6.111], [1.322, 8.263, 9.171], [3.838, 4.085, 7.874], [4.544, 1.292, 10.054], [1.342, 5.028, 15.058], [0.274, 1.742, 6.107], [4.903, 4.11, 10.102], [3.585, 10.138, 15.033], [6.728, 1.001, 6.604], [0.624, 3.317, 6.351], [7.488, 1.616, 12.838], [7.927, 7.032, 9.747], [9.946, -0.016, 10.722], [6.477, 1.127, 8.232], [5.61, 0.285, 9.359], [9.291, 0.077, 15.631], [1.648, 1.175, 14.526], [8.278, 2.906, 12.234], [6.797, 8.0, 7.621], [0.811, 3.505, 9.529], [1.538, 8.068, 6.033], [9.853, 0.628, 8.301], [2.889, 5.972, 6.362], [6.051, 10.086, 6.18], [8.645, 6.363, 16.698], [1.061, 1.925, 9.815], [4.785, 4.361, 5.457], [3.509, 3.187, 12.01], [3.389, 5.876, 11.599], [3.485, 4.4, 10.913], [0.357, 0.506, 9.538], [9.567, 6.902, 5.813], [10.044, 3.969, 10.479], [5.635, 8.84, 11.618], [8.011, 7.085, 11.35], [9.976, 4.324, 5.781], [4.895, 9.647, 8.502], [7.15, 6.618, 8.414], [6.222, 2.207, 5.62], [8.96, 7.849, 16.142], [0.281, 9.818, 13.068], [7.487, 4.775, 5.348], [0.604, 3.731, 7.905], [3.409, 4.463, 6.34], [5.507, 8.925, 7.183], [6.265, 3.812, 5.906], [9.23, 4.205, 11.885], [1.559, 7.613, 10.644], [0.049, 7.833, 8.203], [8.234, 0.214, 12.498], [2.859, 7.511, 6.802], [9.063, 8.227, 11.847], [9.984, 9.557, 6.202], [6.318, 9.905, 10.548], [9.77, 0.587, 6.694], [9.091, 3.348, 22.662], [2.098, 8.599, 22.668], [7.342, 10.013, 23.147], [3.842, 0.953, 24.676], [0.35, 9.836, 21.015], [3.59, 0.597, 19.077], [1.895, 8.474, 20.673], [5.593, 2.1, 24.25], [3.15, 0.43, 12.397], [5.495, 9.591, 13.028], [3.847, 8.644, 24.627], [5.61, 0.061, 14.713], [5.384, 0.074, 19.666], [2.094, 5.877, 22.859], [7.344, 6.204, 24.671], [10.574, 7.296, 20.465], [7.343, 4.763, 23.146], [2.094, 3.349, 22.664], [9.582, 1.728, 17.749], [5.596, 3.346, 22.663], [3.843, 10.012, 23.15], [7.328, 9.765, 21.06], [9.093, 8.597, 22.665], [7.018, 5.8, 19.237], [0.345, 6.203, 24.673], [5.592, 0.626, 22.861], [7.344, 0.954, 24.672], [5.892, 1.686, 12.449], [0.36, 0.466, 18.816], [0.746, 4.592, 20.771], [9.092, 2.1, 24.247], [3.845, 3.395, 24.621], [1.552, 1.864, 19.704], [2.096, 7.348, 24.251], [2.094, 0.627, 22.86], [0.343, 0.955, 24.674], [3.845, 6.202, 24.672], [3.814, 4.558, 20.982], [6.924, 1.214, 17.12], [3.887, 2.146, 20.45], [0.343, 10.014, 23.15], [3.844, 4.763, 23.145], [9.035, 8.653, 20.632], [6.717, 8.934, 18.489], [5.73, 3.164, 20.564], [2.252, 8.359, 17.401], [7.021, 4.713, 20.92], [2.254, 7.184, 19.194], [4.295, 1.874, 17.738], [5.594, 7.349, 24.247], [2.094, 2.1, 24.249], [0.343, 8.645, 24.625], [5.713, 8.633, 20.401], [3.788, 9.26, 20.986], [6.138, 9.054, 15.755], [9.093, 0.624, 22.859], [0.613, 5.903, 19.139], [5.592, 8.597, 22.662], [5.515, 7.927, 17.218], [7.163, 1.972, 20.162], [5.594, 5.875, 22.857], [5.354, 6.921, 19.214], [7.341, 8.646, 24.622], [4.733, 1.939, 15.311], [7.344, 3.397, 24.623], [4.032, 9.221, 17.783], [0.34, 3.396, 24.62], [0.343, 4.764, 23.146], [9.094, 7.349, 24.25], [9.094, 5.876, 22.859], [1.104, 6.394, 17.184], [7.241, 0.437, 18.945], [2.582, 8.156, 12.975], [9.064, 10.159, 19.263], [5.588, 3.144, 16.86], [7.597, 7.287, 20.434], [2.837, 1.531, 15.897], [2.277, 3.212, 16.384], [1.271, 8.872, 15.42], [10.225, 4.449, 13.138], [5.907, 3.991, 18.642], [2.193, 4.508, 18.612], [3.56, 6.896, 16.625], [1.983, 0.616, 17.305], [9.241, 5.423, 15.53], [9.89, 2.991, 15.274], [0.244, 9.118, 17.713], [2.339, 3.535, 20.374], [8.619, 1.856, 16.146], [7.32, 3.448, 16.219], [7.035, 6.354, 17.063], [2.029, 9.737, 19.178], [7.339, 1.437, 14.457], [4.446, 4.516, 16.362], [2.125, 9.899, 13.696], [10.123, 9.127, 16.06], [9.144, 5.909, 18.254], [4.264, 1.633, 11.745], [2.506, 5.146, 16.594]]}, "run_times": ["melt and quench of 2 cells with the learned potential PET-MAD, 64 runs (171 atoms): 3,231 to 6,951 s each on 4 vCPUs (AMD EPYC).", "r²SCAN relaxation, 127 runs (171 atoms): 97 to 907 s each on 16 vCPUs (AMD EPYC, Intel Xeon).", "HSE06 single point, 4 runs (171 atoms): 388 to 1,281 s each on 16 vCPUs (AMD EPYC, Intel Xeon)."]}